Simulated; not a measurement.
{"formula": "Cu2HfGa", "space_group": "P6_3/mmc", "property": "Bader charges", "method": {"name": "r²SCAN, with Bader's analysis of the density", "program": "our DFT code", "known_error": "In our tests on over 100 crystals, our DFT code's and VASP's mean charges of an element differed by 0.01 e in the median, and by about 0.3 e at most, in perchlorates, where our DFT code's match a calculation with all the electrons."}, "notes": ["A Bader charge is not an oxidation state: in a salt it's usually smaller, and in an alloy it also counts how the atoms share the space.", "Our own script averages the atoms' charges, and gives any maximum of the density on a bond between two like atoms of a non-metal or metalloid to those atoms.", "Electrons between the atoms, as in an electride, count as an atom's unless the density has a maximum there.", "The values leave out spin–orbit coupling."], "caution": "The crystal's structure or ground state is in some doubt; see the notes after the results.", "structure": {"cell": {"a": 4.146, "c": 7.97}, "sites": [["Cu", "4f", "1/3", "2/3", 0.591], ["Hf", "2c", "1/3", "2/3", 0.25], ["Ga", "2a", 0, 0, 0]], "relaxed_in": "r²SCAN", "starting_structure": "a calculated one from the Alexandria database"}, "values": {"mean_charges_e": {"Cu": -0.72, "Hf": 1.63, "Ga": -0.19}, "mean_basin_volumes_Å3": {"Cu": 14.6, "Hf": 14.1, "Ga": 16.0}}, "ground_state": {"method": "r²SCAN", "program": "our DFT code", "energy_above_hull_meV_per_atom": 26, "magnetic_order": "none"}, "notes_on_the_results": {"notes": ["The remaining notes are on the crystal's structure and ground state.", "Learned potentials relaxed some other structures of this formula and put them higher, and DFT didn't calculate them, so one may still be lower."]}, "run_times": {"this_property": ["Our DFT code, r²SCAN single point with Bader charges (8 atoms, 1,008 k-points): 29 s on 4 vCPUs (AMD EPYC)."]}}